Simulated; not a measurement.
{"formula": "KN5", "space_group": "Pnma", "property": "band gap", "method": {"name": "HSE06, without phonons or spin–orbit coupling, but for the values that name the coupling", "program": "dft"}, "notes": ["Coordinates of k are in the reciprocal axes of the conventional cell.", "The remaining notes are on the crystal's structure and ground state.", "One of its competing phases is an azide, and r²SCAN makes azides too stable beside N₂. So an azide can seem stable though the real one would release energy by giving off N₂."], "values": {"band_gap_eV": 7.5, "gap_type": "indirect, but nearly direct", "valence_top_at": "Γ", "conduction_bottom_at": "zone-boundary point k = (0, 0.5, 0.5)", "least_direct_gap_eV": 7.53, "least_direct_gap_at": "zone-boundary point k = (0, 0.5, 0.5)", "band_gap_with_spin_orbit_eV": 7.5}, "structure": {"cell": {"a": 7.902, "b": 6.351, "c": 7.333}, "sites": [["K", "4c", 0.0684, 0.25, 0.1545], ["N", "4c", 0.2254, 0.25, 0.5251], ["N", "8d", 0.0935, 0.1462, 0.7622], ["N", "8d", 0.1752, 0.0818, 0.6162]], "relaxed_in": "r²SCAN", "starting_structure": "a measured one from the Crystallography Open Database"}, "ground_state": {"method": "r²SCAN", "program": "dft", "energy_above_hull_meV_per_atom": 125, "band_gap_eV": 6.05, "magnetic_order": "none"}, "notes_on_the_results": {"notes": ["Spin–orbit coupling doesn't change the gap in r²SCAN on this structure, and so is taken not to change HSE06's."], "on_the_method": {"known_error": "In our tests on 19 crystals other than halides to which it gave over 6 eV, HSE06 missed the measured gap, mostly an edge of absorption, by 0.65 eV on average, and was usually too narrow."}}, "run_times": {"this_property": ["HSE06 single point with band energies (24 atoms, 3×3×3 k-mesh, bands at 9 k-points): 29 s on 16 vCPUs (AMD EPYC).", "r²SCAN+SOC single point with band energies (24 atoms, 36 k-points, with a search for the band edges over many further k-points): 15 s on 16 vCPUs (AMD EPYC).", "Together these used 12 vCPU-minutes.", "Of these, the runs added for a study of the band edges with spin–orbit coupling (methods run: r²SCAN+SOC) used 4.0 vCPU-minutes.", "A calculation may also rest on runs that weren't added for it."]}}